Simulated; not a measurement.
{"formula": "Gd2SiO5", "space_group": "P2_1/c", "property": "altermagnetism and spin splitting", "method": {"name": "r²SCAN", "program": "dft", "known_error": "Its classing of a given order agreed with a second analysis for all 137 antiferromagnets in our tests, so it is as sure as the calculated order and structure."}, "notes": ["These values belong to the calculated collinear order, which may well not be the real one, and another order would have others.", "The remaining notes are on the crystal's structure and ground state.", "The gap in r²SCAN is typically 20 to 30% too narrow, by our tests.", "r²SCAN can choose the wrong magnetic order, or give one to a crystal that really has none."], "caution": "Some of these results are doubtful; see the notes after them.", "values": {"is_altermagnet": false, "largest_spin_moment_within_a_sphere_μB": 6.87, "best_other_order_less_best_altermagnet_meV_per_magnetic_atom": -0.1}, "structure": {"cell": {"a": 9.137, "b": 7.047, "c": 6.748, "beta": 107.44}, "sites": [["Gd", "4e", 0.0257, 0.1246, 0.2338], ["Gd", "4e", 0.3858, 0.1464, 0.0831], ["Si", "4e", 0.2979, 0.5867, 0.039], ["O", "4e", 0.1152, 0.637, 0.9925], ["O", "4e", 0.1165, 0.1203, 0.9479], ["O", "4e", 0.2949, 0.0695, 0.356], ["O", "4e", 0.3666, 0.0427, 0.7452], ["O", "4e", 0.404, 0.7313, 0.5494]], "relaxed_in": "r²SCAN", "starting_structure": "a calculated one from the Materials Project"}, "ground_state": {"method": "r²SCAN", "program": "dft", "energy_above_hull_meV_per_atom": 0, "magnetic_order": "antiferromagnetic", "kind_of_order_is_decided_in_this_method": false}, "notes_on_the_results": {"notes": ["In the calculated order, spins are opposed in all of the Gd2–Gd2 pairs at 3.36 Å and in all of the Gd1–Gd1 pairs at 3.52 Å. An element's sites are numbered as they come in the structure. The real crystal's pattern can be another.", "It isn't an altermagnet, since an inversion takes one spin's atoms to the other's, which makes the two spins' bands the same at every k-point. Of the orders that were searched, the best altermagnet lies within 0.5 meV per Gd of it, which is too close to rank. That compares the best order of each sort on the structure and k-points of the search's rougher runs, and so leaves out what each gains by relaxing.", "The remaining notes are on the crystal's structure and ground state.", "The magnetic order is undecided, since the lowest states are too close to rank with confidence.", "The gap depends on the order: in r²SCAN and on the same k-points, another state, with a net moment of 3.5 μB per formula unit, has a gap that is 0.08 eV narrower."]}}